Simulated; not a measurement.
{"series": "Clean interfaces of Mo(110), by the oxide", "what_changes": "the oxide", "about": "These values are gathered from the members' own records, and the series may have further members that aren't given here. A pair of members is compared in the methods that have both. The methods disagree on it if two put it in opposite orders, each by more than any stated margin, and it's otherwise too close to tell if one is within that margin. Signs are counted likewise. A percentage is null where the mean size is within the margin. Agreement between methods doesn't show that they're right.", "quantities": [{"quantity": "the barrier for electrons, in eV", "methods_and_checks": [{"for": ["amorphous Al₂O₃ between Mo(110) electrodes with 6.2 more O per nm², interface 1", "amorphous Al₂O₃ between Mo(110) electrodes with 6.2 more O per nm², interface 2", "amorphous Al₂O₃ between Mo(110) electrodes, interface 1", "amorphous Al₂O₃ between Mo(110) electrodes, interface 2", "amorphous SiO₂ between Mo(110) electrodes with 1.8 more O per nm², interface 1", "amorphous SiO₂ between Mo(110) electrodes with 1.8 more O per nm², interface 2"], "about": "Plane-wave PAW DFT, with waves that fade out about a cutoff of 510 eV and end at 561, a shifted 2×2×1 k-mesh and 0.2 eV of Gaussian smearing, extrapolated to none. The meta-GGA r²SCAN relaxed all the atoms. The screened hybrid HSE06, the meta-GGA LAK and the GGA PBEsol are single points on its structures. Each functional's last run had a search for lower electronic states, and a free spin unless a note says otherwise. A hybrid gives the oxide the widest gap of these, and is the least suited to the metal. The oxide's band edges are its bulk's in the same functional, lined up by the potential at its inner atoms. A glass's lie in the tails of its bands. A barrier comes from a straight line through the oxide's inner potentials, extended towards the metal, though in a glass they can bend. Against 10 measured barriers for electrons, in stacks with stoichiometric interfaces, HSE06 was 1.34 eV off on average (42% of their size), mostly too low. That failed our check, as it did no better between like cases than predicting no change. Against 8 measured barriers for electrons, in stacks with oxidised interfaces, HSE06 was 0.80 eV off on average (25% of their size), mostly too low. That failed our check, as it did no better between like cases than predicting no change. A defect's shift of the barrier had the measured sign in 9 of 9 cases in HSE06, as a median over sites, though 7 of those medians were under 0.1 eV. No formation energy or size of a shift was checked."}, {"for": ["monoclinic HfO₂(010) between Mo(110) electrodes with 5.6 more O per nm², interface 1", "monoclinic HfO₂(010) between Mo(110) electrodes with 5.6 more O per nm², interface 2", "monoclinic HfO₂(010) between Mo(110) electrodes, interface 1", "monoclinic HfO₂(010) between Mo(110) electrodes, interface 2"], "about": "Plane-wave PAW DFT, with waves that fade out about a cutoff of 510 eV and end at 561, a shifted 2×2×1 k-mesh and 0.2 eV of Gaussian smearing, extrapolated to none. The meta-GGA r²SCAN relaxed all the atoms. The screened hybrid HSE06, the meta-GGA LAK and the GGA PBEsol are single points on its structures. Each functional's last run had a search for lower electronic states, and a free spin unless a note says otherwise. A hybrid gives the oxide the widest gap of these, and is the least suited to the metal. The oxide's band edges are its bulk's in the same functional, lined up by the potential at its inner atoms. Against 10 measured barriers for electrons, in stacks with stoichiometric interfaces, HSE06 was 1.34 eV off on average (42% of their size), mostly too low. That failed our check, as it did no better between like cases than predicting no change. Against 8 measured barriers for electrons, in stacks with oxidised interfaces, HSE06 was 0.80 eV off on average (25% of their size), mostly too low. That failed our check, as it did no better between like cases than predicting no change. A defect's shift of the barrier had the measured sign in 9 of 9 cases in HSE06, as a median over sites, though 7 of those medians were under 0.1 eV. No formation energy or size of a shift was checked."}], "members": [{"member": "amorphous Al₂O₃ between Mo(110) electrodes with 6.2 more O per nm², interface 1", "HSE06": 1.79, "LAK": 1.5, "r²SCAN": 1.46, "PBEsol": 1.01}, {"member": "amorphous Al₂O₃ between Mo(110) electrodes with 6.2 more O per nm², interface 2", "HSE06": 1.72, "LAK": 1.44, "r²SCAN": 1.4, "PBEsol": 0.95}, {"member": "amorphous Al₂O₃ between Mo(110) electrodes, interface 1", "HSE06": 1.88, "LAK": 1.63, "r²SCAN": 1.53, "PBEsol": 1.1}, {"member": "amorphous Al₂O₃ between Mo(110) electrodes, interface 2", "HSE06": 1.73, "LAK": 1.45, "r²SCAN": 1.39, "PBEsol": 0.98}, {"member": "amorphous SiO₂ between Mo(110) electrodes with 1.8 more O per nm², interface 1", "HSE06": 3.04, "LAK": 2.46, "r²SCAN": 2.7, "PBEsol": 2.35}, {"member": "amorphous SiO₂ between Mo(110) electrodes with 1.8 more O per nm², interface 2", "HSE06": 2.9, "LAK": 2.32, "r²SCAN": 2.56, "PBEsol": 2.23}, {"member": "monoclinic HfO₂(010) between Mo(110) electrodes with 5.6 more O per nm², interface 1", "HSE06": 1.72, "LAK": 1.47, "r²SCAN": 1.32, "PBEsol": 1.06}, {"member": "monoclinic HfO₂(010) between Mo(110) electrodes with 5.6 more O per nm², interface 2", "HSE06": 1.6, "LAK": 1.36, "r²SCAN": 1.21, "PBEsol": 0.95}, {"member": "monoclinic HfO₂(010) between Mo(110) electrodes, interface 1", "HSE06": 1.49, "LAK": 1.26, "r²SCAN": 1.12, "PBEsol": 0.87}, {"member": "monoclinic HfO₂(010) between Mo(110) electrodes, interface 2", "HSE06": 1.5, "LAK": 1.28, "r²SCAN": 1.14, "PBEsol": 0.9}], "agreement": {"margin": 0.05, "all methods": {"on_each_member's_sign": {"agree": 10, "disagree": 0}, "on_each_pair's_order": {"agree": 34, "disagree": 2, "too_close_to_tell": 9}}, "LAK against HSE06": {"on_each_member's_sign": {"agree": 10, "disagree": 0}, "on_each_pair's_order": {"agree": 39, "disagree": 0, "too_close_to_tell": 6}, "mean_difference": -0.32, "mean_absolute_difference_as_percent_of_the_mean_size": 16.5, "mean_absolute_difference_in_changes_between_members_as_percent_of_their_mean_size": 23.9}, "r²SCAN against HSE06": {"on_each_member's_sign": {"agree": 10, "disagree": 0}, "on_each_pair's_order": {"agree": 41, "disagree": 0, "too_close_to_tell": 4}, "mean_difference": -0.354, "mean_absolute_difference_as_percent_of_the_mean_size": 18.3, "mean_absolute_difference_in_changes_between_members_as_percent_of_their_mean_size": 5.4}, "PBEsol against HSE06": {"on_each_member's_sign": {"agree": 10, "disagree": 0}, "on_each_pair's_order": {"agree": 34, "disagree": 0, "too_close_to_tell": 11}, "mean_difference": -0.697, "mean_absolute_difference_as_percent_of_the_mean_size": 36.0, "mean_absolute_difference_in_changes_between_members_as_percent_of_their_mean_size": 14.3}}}, {"quantity": "the barrier for holes, in eV", "methods_and_checks": [{"for": ["amorphous Al₂O₃ between Mo(110) electrodes with 6.2 more O per nm², interface 1", "amorphous Al₂O₃ between Mo(110) electrodes with 6.2 more O per nm², interface 2", "amorphous Al₂O₃ between Mo(110) electrodes, interface 1", "amorphous Al₂O₃ between Mo(110) electrodes, interface 2", "amorphous SiO₂ between Mo(110) electrodes with 1.8 more O per nm², interface 1", "amorphous SiO₂ between Mo(110) electrodes with 1.8 more O per nm², interface 2"], "about": "Plane-wave PAW DFT, with waves that fade out about a cutoff of 510 eV and end at 561, a shifted 2×2×1 k-mesh and 0.2 eV of Gaussian smearing, extrapolated to none. The meta-GGA r²SCAN relaxed all the atoms. The screened hybrid HSE06, the meta-GGA LAK and the GGA PBEsol are single points on its structures. Each functional's last run had a search for lower electronic states, and a free spin unless a note says otherwise. A hybrid gives the oxide the widest gap of these, and is the least suited to the metal. The oxide's band edges are its bulk's in the same functional, lined up by the potential at its inner atoms. A glass's lie in the tails of its bands. A barrier comes from a straight line through the oxide's inner potentials, extended towards the metal, though in a glass they can bend. Against 10 measured barriers for electrons, in stacks with stoichiometric interfaces, HSE06 was 1.34 eV off on average (42% of their size), mostly too low. That failed our check, as it did no better between like cases than predicting no change. Against 8 measured barriers for electrons, in stacks with oxidised interfaces, HSE06 was 0.80 eV off on average (25% of their size), mostly too low. That failed our check, as it did no better between like cases than predicting no change. A defect's shift of the barrier had the measured sign in 9 of 9 cases in HSE06, as a median over sites, though 7 of those medians were under 0.1 eV. No formation energy or size of a shift was checked."}, {"for": ["monoclinic HfO₂(010) between Mo(110) electrodes with 5.6 more O per nm², interface 1", "monoclinic HfO₂(010) between Mo(110) electrodes with 5.6 more O per nm², interface 2", "monoclinic HfO₂(010) between Mo(110) electrodes, interface 1", "monoclinic HfO₂(010) between Mo(110) electrodes, interface 2"], "about": "Plane-wave PAW DFT, with waves that fade out about a cutoff of 510 eV and end at 561, a shifted 2×2×1 k-mesh and 0.2 eV of Gaussian smearing, extrapolated to none. The meta-GGA r²SCAN relaxed all the atoms. The screened hybrid HSE06, the meta-GGA LAK and the GGA PBEsol are single points on its structures. Each functional's last run had a search for lower electronic states, and a free spin unless a note says otherwise. A hybrid gives the oxide the widest gap of these, and is the least suited to the metal. The oxide's band edges are its bulk's in the same functional, lined up by the potential at its inner atoms. Against 10 measured barriers for electrons, in stacks with stoichiometric interfaces, HSE06 was 1.34 eV off on average (42% of their size), mostly too low. That failed our check, as it did no better between like cases than predicting no change. Against 8 measured barriers for electrons, in stacks with oxidised interfaces, HSE06 was 0.80 eV off on average (25% of their size), mostly too low. That failed our check, as it did no better between like cases than predicting no change. A defect's shift of the barrier had the measured sign in 9 of 9 cases in HSE06, as a median over sites, though 7 of those medians were under 0.1 eV. No formation energy or size of a shift was checked."}], "members": [{"member": "amorphous Al₂O₃ between Mo(110) electrodes with 6.2 more O per nm², interface 1", "HSE06": 3.65, "LAK": 2.98, "r²SCAN": 2.92, "PBEsol": 2.6}, {"member": "amorphous Al₂O₃ between Mo(110) electrodes with 6.2 more O per nm², interface 2", "HSE06": 3.72, "LAK": 3.04, "r²SCAN": 2.98, "PBEsol": 2.67}, {"member": "amorphous Al₂O₃ between Mo(110) electrodes, interface 1", "HSE06": 3.56, "LAK": 2.86, "r²SCAN": 2.84, "PBEsol": 2.52}, {"member": "amorphous Al₂O₃ between Mo(110) electrodes, interface 2", "HSE06": 3.71, "LAK": 3.03, "r²SCAN": 2.99, "PBEsol": 2.63}, {"member": "amorphous SiO₂ between Mo(110) electrodes with 1.8 more O per nm², interface 1", "HSE06": 4.43, "LAK": 3.76, "r²SCAN": 3.66, "PBEsol": 3.28}, {"member": "amorphous SiO₂ between Mo(110) electrodes with 1.8 more O per nm², interface 2", "HSE06": 4.58, "LAK": 3.9, "r²SCAN": 3.8, "PBEsol": 3.4}, {"member": "monoclinic HfO₂(010) between Mo(110) electrodes with 5.6 more O per nm², interface 1", "HSE06": 3.96, "LAK": 3.34, "r²SCAN": 3.26, "PBEsol": 2.92}, {"member": "monoclinic HfO₂(010) between Mo(110) electrodes with 5.6 more O per nm², interface 2", "HSE06": 4.08, "LAK": 3.45, "r²SCAN": 3.37, "PBEsol": 3.03}, {"member": "monoclinic HfO₂(010) between Mo(110) electrodes, interface 1", "HSE06": 4.2, "LAK": 3.54, "r²SCAN": 3.47, "PBEsol": 3.1}, {"member": "monoclinic HfO₂(010) between Mo(110) electrodes, interface 2", "HSE06": 4.18, "LAK": 3.53, "r²SCAN": 3.44, "PBEsol": 3.08}], "agreement": {"margin": 0.05, "all methods": {"on_each_member's_sign": {"agree": 10, "disagree": 0}, "on_each_pair's_order": {"agree": 41, "disagree": 0, "too_close_to_tell": 4}}, "LAK against HSE06": {"on_each_member's_sign": {"agree": 10, "disagree": 0}, "on_each_pair's_order": {"agree": 42, "disagree": 0, "too_close_to_tell": 3}, "mean_difference": -0.664, "mean_absolute_difference_as_percent_of_the_mean_size": 16.6, "mean_absolute_difference_in_changes_between_members_as_percent_of_their_mean_size": 6.9}, "r²SCAN against HSE06": {"on_each_member's_sign": {"agree": 10, "disagree": 0}, "on_each_pair's_order": {"agree": 43, "disagree": 0, "too_close_to_tell": 2}, "mean_difference": -0.734, "mean_absolute_difference_as_percent_of_the_mean_size": 18.3, "mean_absolute_difference_in_changes_between_members_as_percent_of_their_mean_size": 7.0}, "PBEsol against HSE06": {"on_each_member's_sign": {"agree": 10, "disagree": 0}, "on_each_pair's_order": {"agree": 41, "disagree": 0, "too_close_to_tell": 4}, "mean_difference": -1.08, "mean_absolute_difference_as_percent_of_the_mean_size": 27.1, "mean_absolute_difference_in_changes_between_members_as_percent_of_their_mean_size": 13.2}}}]}